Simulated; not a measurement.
{"formula": "V3AsTe3", "space_group": "P6_3/m", "property": "magnetocrystalline anisotropy and orbital moments", "method": {"name": "r²SCAN with spin–orbit coupling, in the projected form, by second variation, without the spins' canting", "program": "dft", "known_error": "Our tests hardly cover such a crystal, and so don't give its error. r²SCAN has no unique form for spins that can tilt. On 60 random magnets with small cells, in the DFT code but with older PAW data and coarser k-meshes, the spin–orbit part in its multicollinear form, which we trust less, differed from the projected form's by a median of 21%, and had the other sign for 6."}, "notes": ["These values belong to the calculated collinear order, which may well not be the real one, and another order would have others.", "The anisotropy is for 0 K, and includes the dipolar energy. We haven't tested the orbital moments against measurements.", "The remaining notes are on the crystal's structure and ground state.", "r²SCAN can choose the wrong magnetic order, or give one to a crystal that really has none."], "caution": "Some of these results are doubtful; see the notes after them.", "structure": {"cell": {"a": 10.205, "c": 3.775}, "sites": [["V", "6h", 0.5073, 0.1584, 0.25], ["As", "2c", "1/3", "2/3", 0.25], ["Te", "6h", 0.3436, 0.3097, 0.25]], "relaxed_in": "r²SCAN", "starting_structure": "a calculated one, made by putting other elements into a structure from the Materials Project or the Crystallography Open Database and relaxing it with the learned potential PET-OMat"}, "values": {"anisotropy_constant_MJ_per_m3": -0.29, "anisotropy_energy_meV_per_magnetic_atom": -0.1, "easy_plane_at_right_angles_to": "c", "direction_is_clear_of_the_known_error": null, "orbital_moments_μB": {"spins along c": {"V": 0.007, "As": 0.002}, "spins along a": {"V": -0.001, "As": -0.001}}}, "ground_state": {"method": "r²SCAN", "program": "dft", "energy_above_hull_meV_per_atom": 38, "magnetic_order": "antiferromagnetic"}, "notes_on_the_results": {"notes": ["In the calculated order, spins are parallel out to 2.96 Å, and opposed in all of the V–V pairs at 3.68 Å and in none at 3.78 Å. The real crystal's pattern can be another.", "These values may be far off, even in sign, since it is an insulator whose V has 1 of one spin's d orbitals, and none of the other's, over 80% full.", "Spin–orbit coupling is added to the collinear state by second variation. In r²SCAN the spin moments within atomic spheres are V ±1.66, As ±0.11 μB. Without spin–orbit coupling, and on a rough k-mesh, the gap is about 0.3 eV.", "The spins come out lying in the plane at right angles to c. Along c they cost 0.101 meV per magnetic atom more, so K = −0.285 MJ/m³, to within about 0.031 from the k-points and their smearing. In our tests on insulators semilocal functionals have missed by as much as this K, so which direction is easiest is in some doubt.", "In meV per magnetic atom, the energy along a less that along c is made of −0.108 from spin–orbit coupling in second variation and +0.007 from the dipolar fields between the atoms (without a sample's shape). Half the change in each element's spin–orbit energy is V −0.114, As −0.052, Te +0.035. That splits what two elements cause together equally between them, and would add up to the first part if second order were exact.", "Orbital moments are means over a site's atoms, projected on orthogonalised (Löwdin) atomic orbitals, in second variation, and positive where parallel to the atom's spin.", "The dipolar part is summed over the spin density of the run without spin–orbit coupling. It leaves out each atom's field on itself, taking an atom to be all the points that lie nearest to it.", "In its projected form, r²SCAN sees the spin density only along the direction that is being tested, so a tilt of the spins away from that direction has no exchange field. Symmetry lets the spins cant when they lie along some of these directions. The projected form leaves out the energy of that canting, which can exceed the whole anisotropy, and reverse its sign. Second variation in the multicollinear form, which includes canting but can also give an ion a false anisotropy, above all one of spin ½, would make the whole energy along a less that along c −0.119 meV per magnetic atom, in place of −0.101.", "The finest k-mesh has 504 points, with a smearing of 0.05 eV. The directions are compared by their free energies at that smearing. The PAW data and the cutoff, of 429 eV, are the defaults of the DFT code.", "The remaining notes are on the crystal's structure and ground state.", "Without a U, the gap in r²SCAN of a compound with moments on an open d shell can be several times too narrow."]}, "run_times": {"this_property": ["r²SCAN single point (14 atoms, 63 k-points, spin-polarised): 36 s on 4 vCPUs (Intel Xeon).", "NumPy and SciPy, dipolar sum over the spin density: 11 s on 4 vCPUs (Intel Xeon).", "r²SCAN single point with force-theorem magnetic anisotropy, continued from the converged state, 2 runs (14 atoms, 63 k-points, 504-point k-mesh for the non-self-consistent bands, spin-polarised): 3.5 to 5.0 min each on 4 vCPUs (Intel Xeon).", "Together these used 37 vCPU-minutes."]}}